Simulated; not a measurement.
{"formula": "CrV4Se8", "space_group": "F-43m", "property": "magnetic ground state among collinear orders", "method": {"name": "r²SCAN", "program": "dft", "known_error": "On metals of V to Ni other than oxides and halides in our tests, it told rightly whether a magnet has a net moment or is an antiferromagnet in 82 of 96, made strong magnets' net moments 14% too large on average, and gave moments to 13 of 22 that have no magnetic order. Its competing phases and elements may have used any of our builds. Put on one zero, their energies agreed within 0.13 meV per atom in nine of ten, but about one magnetic run in fifty ended in another state."}, "notes": ["The moments are spins alone, and a site's is that within a sphere whose radius is about 0.4 of its atom's shortest bond.", "A label such as Se1 counts that element's sites, in the structure's order.", "The polarisation is averaged over about 0.1 eV.", "Without a U, r²SCAN can turn an insulating sulfide or selenide with moments into a metal, as r²SCAN did GaV₄S₈ in our tests, though most such metals had no gap in HSE06 either.", "r²SCAN can give a metal moments that are too large, or that the real one lacks, and can choose the wrong order."], "caution": "Some of these results are doubtful; see the notes after them.", "structure": {"cell": {"a": 10.324}, "sites": [["Cr", "4a", 0, 0, 0], ["V", "16e", 0.3898, 0.3898, 0.3898], ["Se", "16e", 0.1361, 0.1361, 0.1361], ["Se", "16e", 0.627, 0.627, 0.627]], "relaxed_in": "r²SCAN", "starting_structure": "a calculated one from the Alexandria database"}, "values": {"magnetic_order": "ferromagnetic", "kind_of_order_is_decided_in_this_method": true, "net_moment_μB_per_formula_unit": 10.0, "magnetisation_T": 0.42, "site_moments_μB": {"Cr": 3.2, "V": 1.67, "Se1": -0.16, "Se2": -0.14}, "spin_polarisation_at_fermi_level_percent": 100, "whole_band_gap_of_the_insulating_spin_eV": 1.39, "list_of_orders": [{"order": "parallel spins", "energy_meV_per_magnetic_atom": 0}, {"order": "spins opposed in none of the V–V pairs at 3.22 Å, 2/3 at 4.08 Å and 1/3 of the Cr–V pairs at 4.33 Å", "energy_meV_per_magnetic_atom": 54}, {"order": "spins opposed in none of the V–V pairs at 3.22 Å, 2/3 at 4.08 Å and 2/3 of the Cr–V pairs at 4.33 Å", "energy_meV_per_magnetic_atom": 76}, {"order": "Cr opposed to V (spins opposed in none of the V–V pairs at 3.22 Å, none at 4.08 Å and all of the Cr–V pairs at 4.33 Å)", "energy_meV_per_magnetic_atom": 82}]}, "ground_state": {"method": "r²SCAN", "program": "dft", "energy_above_hull_meV_per_atom": 74}, "notes_on_the_results": {"notes": ["By their coarse meshes of k-points, the list's energies can be several meV off.", "In a separate calculation of its elastic constants at 0 K, a strain lowered the structure's energy, so it came out mechanically unstable. These values are for it undistorted.", "Another structure of this formula, one from our own calculations in space group C2/m, lies 61 meV per atom below the crystal.", "This is the lowest state found from ten collinear starts. The list's distances and energies, per Cr or V atom, are from rougher runs with fewer k-points, on the structure relaxed from parallel spins. With the two compared states relaxed and with the full k-points, the best other state lies 33 meV per Cr or V atom higher. The list leaves out further states, from +106 up.", "The best other state, which lay at +54 meV per Cr or V atom in the rougher runs, has relaxed into a structure that differs from the ground state's by a strain of up to 4.4% and shifts of up to 0.14 Å. A start with parallel spins that is relaxed from there reaches no clearly lower form.", "The Cr and V ions lie on a symmetry axis and, by a rough count from the net moment, may have their d level partly filled, and no run started from a Jahn–Teller distortion that alternates from ion to ion. So r²SCAN could have missed a gap that needs such a distortion, or an order of the orbitals or charges.", "It is a half-metal, with its gap in the minority spin."]}}